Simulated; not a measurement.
{"formula": "OsAl2", "space_group": "I4/mmm", "property": "relaxed structure and ground state", "method": {"name": "r²SCAN", "program": "VASP 6.6.1", "in_general": "The crystal is relaxed with density functional theory in VASP, a plane-wave PAW code, using r²SCAN, a meta-GGA functional, with spin. DFT starts from a learned potential's guess (PET-MAD or PET-OMat) where that lies near the starting structure, and from the starting structure too where the guess goes far. A few collinear magnetic orders are tried wherever a moment survives, and the relaxation keeps the starting symmetry unless such an order lowers it. All this is at 0 K, for perfectly ordered crystals, without zero-point energy, spin–orbit coupling, a Hubbard U or long-range dispersion forces. VASP gives the energies, forces and stresses, and our own optimiser moves the atoms and the cell, with the stress corrected for the finite cutoff."}, "structure": {"cell": {"a": 3.154, "c": 8.304}, "sites": [["Os", "2a", 0, 0, 0], ["Al", "4e", 0, 0, 0.3387]], "relaxed_in": "r²SCAN", "starting_structure": "a calculated one from the Materials Project", "before_relaxation": {"space_group": "I4/mmm", "cell": {"a": 3.155, "c": 8.303}, "sites": [["Os", "2a", 0, 0, 0], ["Al", "4e", 0, 0, 0.3387]]}}, "values": {"volume_Å3_per_atom": 13.77, "density_g_per_cm3": 9.82, "formation_energy_eV_per_atom": -0.641, "cohesive_energy_eV_per_atom": 5.72, "band_gap_eV": 0.47, "least_direct_gap_eV": 1.48, "magnetic_order": "none"}, "notes_on_the_results": {"notes": ["Relaxed OsAl₂: space group I4/mmm, 3 atoms in the primitive cell, 13.77 Å³ per atom, 9.82 g/cm³", "Neighbours: Os has 10 Al (8 at 2.60 and 2 at 2.81 Å) and 4 Os at 3.15 Å. Al has 5 Os (4 at 2.60 and 1 at 2.81 Å) and 5 Al (4 at 2.67 and 1 at 2.68 Å).", "Formation energy: −0.641 eV per atom, from hcp Os (space group P6_3/mmc) and fcc Al (space group Fm-3m).", "Cohesive energy: 5.72 eV per atom, from free atoms. The elements' own are Os 8.04, Al 3.60. These all leave out spin–orbit coupling, which usually lowers a free atom's energy more than a bound one's, and so would probably lower the crystal's cohesive energy.", "Magnetism: no moments survive from a start with parallel spins.", "Band gap (r²SCAN): 0.47 eV, indirect, from a point near k = (0.22, 0.22, 0) to a point near k = (0.31, 0.31, 1). The least direct gap is 1.48 eV, at a point near k = (0.5, 0.37, 0.5). Here k is in the reciprocal axes of the conventional cell."]}, "run_times": {"this_calculation": ["VASP, r²SCAN single point, 2 runs (3 atoms): 18 s (128 k-points, spin-polarised, light settings) and 21 s (512 k-points) on 4 vCPUs.", "The learned potential PET-OMat, finite-difference Hessian to precondition DFT's relaxation (3 atoms): 9 s on 4 vCPUs (AMD EPYC).", "VASP, r²SCAN relaxation (3 atoms, 200 k-points, 3 steps): 51 s on 4 vCPUs (Intel Xeon).", "VASP, r²SCAN single point with band energies (3 atoms, 512 k-points, bands at 384 k-points): 75 s on 4 vCPUs (AMD EPYC).", "Together these used 12 vCPU-minutes."]}}